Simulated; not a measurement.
{"formula": "Sr5In2As6", "space_group": "Pbam", "property": "Bader charges", "method": {"name": "r²SCAN+rVV10, with Bader's analysis of the density", "program": "our DFT code", "known_error": "In our tests on over 100 crystals, our DFT code's and VASP's mean charges of an element differed by 0.01 e in the median, and by about 0.3 e at most, in perchlorates, where our DFT code's match a calculation with all the electrons."}, "notes": ["Sites are numbered by element in the order of the structure's list, and are given only where an element's atoms differ by 0.05 e or more.", "A Bader charge is not an oxidation state: in a salt it's usually smaller, and in an alloy it also counts how the atoms share the space.", "Our own script averages the atoms' charges, and gives any maximum of the density on a bond between two like atoms of a non-metal or metalloid to those atoms."], "caution": "The crystal's structure or ground state is in some doubt; see the notes after the results.", "structure": {"cell": {"a": 12.029, "b": 13.931, "c": 4.386}, "sites": [["Sr", "2a", 0, 0, 0], ["Sr", "4g", 0.0862, 0.2532, 0], ["Sr", "4g", 0.1758, 0.5145, 0], ["In", "4h", 0.1714, 0.7147, 0.5], ["As", "4g", 0.1623, 0.8224, 0], ["As", "4h", 0.0192, 0.4115, 0.5], ["As", "4h", 0.154, 0.0991, 0.5]], "relaxed_in": "r²SCAN+rVV10", "starting_structure": "a calculated one from the Alexandria database"}, "values": {"mean_charges_e": {"Sr": 1.42, "In": 0.57, "As": -1.37}, "charges_of_unlike_sites_e": {"As1": -1.29, "As2": -1.19, "As3": -1.64}, "mean_basin_volumes_Å3": {"Sr": 19.8, "In": 23.4, "As": 37.0}}, "ground_state": {"method": "r²SCAN+rVV10", "program": "our DFT code", "energy_above_hull_meV_per_atom": 0, "magnetic_order": "none"}, "notes_on_the_results": {"notes": ["The remaining notes are on the crystal's structure and ground state.", "In r²SCAN+rVV10, a gap as narrow as this crystal's is often half the real one, or less."]}, "run_times": {"this_property": ["Our DFT code, r²SCAN+rVV10 single point with Bader charges (26 atoms, 81 k-points): 33 s on 16 vCPUs (Intel Xeon)."]}}